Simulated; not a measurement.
{"formula": "Bi2O3", "space_group": "P2_1/c", "property": "a U for most anions' p and metals' d shells, and the gap", "method": {"name": "ACBN0, starting from the crystal as relaxed in r²SCAN", "program": "Octopus 16.4; Quantum ESPRESSO 7.5", "run_in": "PBEsol+U by ACBN0", "as_run": ["Octopus calculated a U, less its J, for each shell below, from its own orbitals and occupations by ACBN0, self-consistently in PBEsol, without spin or spin–orbit coupling and with no atom moved."], "by_quantity": ["band gap: PBEsol with ACBN0's U's"], "in_general": "ACBN0 gives most anions' p shells and most metals' filled or filling d shells a U, from their Hartree–Fock energy, self-consistently in PBEsol without spin–orbit coupling. Its orbitals aren't orthogonalised, which can change gaps by 1 eV. A magnet starts from its ground state's order, and its orbitals' states aren't searched. On 67 crystals, four magnetic, our tests missed measured gaps by 0.5 eV on average, and by up to 2.4. Octopus calculates the U's and the bands, and Quantum ESPRESSO checks the gap with the same U's. Our own scripts read the gaps from them."}, "notes": ["Octopus calculated a U, less its J, for each shell below, from its own orbitals and occupations by ACBN0, self-consistently in PBEsol, without spin or spin–orbit coupling and with no atom moved.", "The band edges were sought on the k-mesh, and at the ground state's own edges and nearest valleys."], "values": {"band_gap_by_ACBN0_in_eV": 3.23, "mean_U_of_the_most_electronegative_anion's_p_shell_by_ACBN0_in_eV": 7.1}, "structure": {"cell": {"a": 5.87, "b": 8.222, "c": 7.514, "beta": 112.94}, "sites": [["Bi", "4e", 0.0239, 0.1821, 0.3623], ["Bi", "4e", 0.4589, 0.5419, 0.723], ["O", "4e", 0.232, 0.5288, 0.9911], ["O", "4e", 0.2652, 0.5478, 0.3731], ["O", "4e", 0.277, 0.1963, 0.2084]], "relaxed_in": "r²SCAN", "starting_structure": "a measured one from the Crystallography Open Database"}, "notes_on_the_results": {"notes": ["Hubbard U: Bi1 5d 15.49, Bi2 5d 15.50, O1 2p 7.15, O2 2p 7.09 and O3 2p 6.95 eV. No other shell gets one. A state counts towards a U by its share on that shell, so the U is smaller, often by half, where the shell's band mixes with another.", "Band gap: those U's give 3.23 eV (Quantum ESPRESSO, which checks it, gives 3.23 eV). It is indirect, and the least direct one is 3.55 eV. In plain PBEsol, on the same structure, the gap is 2.29 eV."]}, "run_times": {"this_calculation": ["Octopus, PBEsol ACBN0 self-consistent DFT+U ground state with a second run without U (20 atoms, 16 k-points, 36×44×48 real-space grid): 90 min on 16 vCPUs (Intel Xeon)."]}}